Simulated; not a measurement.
{"formula": "CaLa9Sn2", "space_group": "P4/mmm", "property": "a calculation that gave no result", "of": {"calculation": "a calculation of field gradients", "settings": {"element": "La", "spin_orbit": false}}, "method": {"name": "a calculation of field gradients, for the crystal as relaxed in r²SCAN", "program": "dft"}, "notes": ["The remaining notes are on the crystal's structure and ground state.", "r²SCAN can give a metal moments that are too large, or that the real one lacks, and can choose the wrong order."], "structure": {"cell": {"a": 5.113, "c": 15.798}, "sites": [["Ca", "1a", 0, 0, 0], ["La", "1c", 0.5, 0.5, 0], ["La", "2e", 0, 0.5, 0.5], ["La", "2h", 0.5, 0.5, 0.3396], ["La", "4i", 0, 0.5, 0.1854], ["Sn", "2g", 0, 0, 0.3414]], "relaxed_in": "r²SCAN", "starting_structure": "a calculated one from the Alexandria database"}, "ground_state": {"method": "r²SCAN", "program": "dft", "energy_above_hull_meV_per_atom": 52, "magnetic_order": "antiferromagnetic"}, "notes_on_the_results": {"notes": ["The electrons settled in another state when they were calculated again."]}, "run_times": {"this_calculation": ["r²SCAN single point with electric field gradients, 2 runs (24 atoms, 242 k-points, spin-polarised): 3.3 to 4.9 min each on 16 vCPUs (AMD EPYC)."]}}